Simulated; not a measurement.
{"formula": "YbMg2Bi2", "space_group": "P-3m1", "property": "Seebeck coefficient against doping and temperature", "of": {"carriers": "holes"}, "method": {"name": "Boltzmann equation at a constant relaxation time, on r²SCAN's bands with spin–orbit coupling and without rVV10", "program": "The DFT code and BoltzTraP2 26.3.1", "known_error": "In our tests on six undoped semimetals at 300 K, it had the wrong sign in four, and missed the measured coefficients by 9 to 177 μV/K. In later tests with the DFT code on ScAs and WSi₂, whose bands overlap by over 1 eV, it had the right signs, and missed their small coefficients by up to 7 μV/K. Our only test on a doped crystal whose bands overlap by over 0.1 eV in r²SCAN was Cu₃SbSe₄, which is really a semiconductor, and there it missed measured coefficients by up to 340 μV/K."}, "notes": ["BoltzTraP2 interpolated the bands from 637 k-points that symmetry leaves distinct, and misses further points near the edges by about 2 meV.", "Each mass is that of one parabolic band with as many holes and the same conductivity or Seebeck coefficient. Those are of the holes alone, and count the undoped crystal's own among them.", "The values without an axis are for grains of all orientations side by side.", "While one sign of carrier conducts, the coefficient depends on how the relaxation time changes with energy, and not on its length. The second set of values has scattering in proportion to the density of states, which in doped crystals missed measurements by more, nearly always falling short, and sometimes had the wrong sign. Among undoped semimetals it had the measured sign in CoSi, NbP, NbAs, TaAs and ScAs, but on r²SCAN's bands not in Fe₂VAl.", "Doping only moves the Fermi level in the static crystal's bands, which is crude at 10²¹ per cm³. Phonon drag and polarons are left out, and whether the crystal can be so doped or so heated isn't calculated.", "The remaining notes are on the crystal's structure and ground state.", "r²SCAN binds trivalent Yb too weakly, by about 0.6 eV for each Yb atom beyond its usual error, and divalent YbCl₂ by 0.4, in our tests against measurement."], "caution": "Some of these results are doubtful; see the notes after them.", "structure": {"cell": {"a": 4.721, "c": 7.566}, "sites": [["Yb", "1a", 0, 0, 0], ["Mg", "2d", "1/3", "2/3", 0.3694], ["Bi", "2d", "1/3", "2/3", 0.7623]], "relaxed_in": "r²SCAN+rVV10", "starting_structure": "a measured one from the Crystallography Open Database"}, "values": {"net_doping_per_cm3": [1e+18, 1e+19, 1e+20, 1e+21], "seebeck_coefficient_microvolt_per_K": {"300 K": [-65, -65, -66, -75], "600 K": [-86, -86, -88, -100], "900 K": [-93, -93, -94, -106]}, "seebeck_coefficient_with_scattering_by_density_of_states_microvolt_per_K": {"300 K": [-70, -71, -77, -120], "600 K": [-54, -54, -56, -75], "900 K": [-54, -55, -56, -67]}, "seebeck_coefficient_by_axis_microvolt_per_K": {"a": {"300 K": [-67, -67, -69, -79], "600 K": [-87, -87, -89, -101], "900 K": [-94, -94, -95, -106]}, "c": {"300 K": [-41, -41, -41, -44], "600 K": [-79, -79, -80, -84], "900 K": [-87, -87, -88, -97]}}, "conductivity_over_relaxation_time_1e18_per_ohm_m_s": {"300 K": [23, 23, 22, 16], "600 K": [49, 49, 47, 36], "900 K": [76, 76, 74, 61]}, "conductivity_over_relaxation_time_by_axis_1e18_per_ohm_m_s": {"a": {"300 K": [32, 31, 29, 21], "600 K": [67, 67, 65, 50], "900 K": [100, 100, 100, 84]}, "c": {"300 K": [7.1, 7.1, 6.8, 5.6], "600 K": [13, 13, 12, 9.9], "900 K": [20, 19, 19, 16]}}, "undoped_seebeck_coefficient_microvolt_per_K": {"300 K": -65, "600 K": -86, "900 K": -93}, "undoped_seebeck_coefficient_with_scattering_by_density_of_states_microvolt_per_K": {"300 K": -70, "600 K": -54, "900 K": -54}, "undoped_seebeck_coefficient_by_axis_microvolt_per_K": {"a": {"300 K": -67, "600 K": -87, "900 K": -94}, "c": {"300 K": -41, "600 K": -79, "900 K": -87}}, "undoped_conductivity_over_relaxation_time_1e18_per_ohm_m_s": {"300 K": 23, "600 K": 49, "900 K": 76}, "undoped_conductivity_over_relaxation_time_by_axis_1e18_per_ohm_m_s": {"a": {"300 K": 32, "600 K": 67, "900 K": 100}, "c": {"300 K": 7.1, "600 K": 13, "900 K": 20}}, "undoped_carriers_of_each_sign_per_cm3": {"300 K": 2.4e+20, "600 K": 5.7e+20, "900 K": 9.8e+20}, "fermi_level_below_the_valence_band_top_eV": {"300 K": [0.04, 0.04, 0.04, 0.08], "600 K": [-0.05, -0.05, -0.05, -0.01], "900 K": [-0.13, -0.13, -0.12, -0.08]}, "conductivity_mass_in_electron_masses": {"300 K": [9.8, 9.9, 11, 20], "600 K": [60, 60, 61, 69], "900 K": [130, 130, 130, 140]}, "seebeck_mass_in_electron_masses": {"300 K": [2.9, 2.9, 3.1, 4.3], "600 K": [6.1, 6.1, 6.1, 6.1], "900 K": [6.2, 6.2, 6.1, 6.1]}, "overlap_of_these_bands_eV": 0.16}, "ground_state": {"method": "r²SCAN+rVV10", "program": "dft", "energy_above_hull_meV_per_atom": 0, "magnetic_order": "none"}, "notes_on_the_results": {"notes": ["The undoped crystal's own electrons and holes change the coefficient by 10 μV/K or more up to 10²¹ per cm³ at 300 K, up to 10²¹ at 600 K and up to 10²¹ at 900 K, and the second set's often at heavier doping and lower temperature too. Those values, of which some even have their sign reversed, hang on the overlap, and on giving electrons and holes the same relaxation time. r²SCAN can close a real gap.", "The holes are so heavy that they may hop rather than move in bands, which the calculation assumes.", "The bands have an overlap of 0.16 eV, against a gap or overlap of under 0.05 eV without spin–orbit coupling. A narrow gap or an overlap can change much with the method, and these results with it. r²SCAN puts empty f bands too low and filled ones too high, so these results would be unreliable if the narrow f bands of Yb lay near a band edge, which this calculation doesn't tell.", "Within 0.3 eV of their top, the valence bands have maxima at Γ (one valley), at Γ (one valley, 0.05 eV lower), at Γ (one valley, 0.12 eV lower) and at M (one valley, 0.20 eV lower). Valleys with a barrier of under 15 meV between them count as one.", "The holes are so heavy that their band is probably the f band of Yb, so these values are unreliable.", "If the real crystal has a gap, even HSE06 may leave it too narrow or closed, since the structure was relaxed without one, which can move the bonds that set it.", "The undoped values hang on the overlap, and the coefficient above all on the assumption that electrons and holes have the same relaxation time.", "No doping that was calculated gives the coefficient the carriers' own sign, so they have no power factor.", "The remaining notes are on the crystal's structure and ground state.", "r²SCAN puts ytterbium's filled 4f states too high, which often closes a gap. In that functional the crystal's electrons nearly fill whole bands, so the real one may well be a semiconductor.", "Spin–orbit coupling takes the ground state's density of states at the Fermi level from 0.09 to 2.25 per eV per atom. So large a change may come from a sharp peak, and is then unreliable."]}, "run_times": {"this_property": ["r²SCAN single point, 3 runs (5 atoms): from 6 s (288 k-points) to 11 s (756 k-points) on 4 vCPUs, summing to 26 s.", "r²SCAN single point with band energies, 3 runs (5 atoms, 450 k-points): from 10 s (bands at 11 k-points) to 19 s (bands at 190 k-points) on 4 vCPUs (Intel Xeon), summing to 40 s.", "r²SCAN single point with band energies (5 atoms, 450 k-points, bands at 639 k-points): 11 s on 16 vCPUs (AMD EPYC).", "r²SCAN+SOC single point with band energies, 4 runs (5 atoms, 450 k-points): from 13 s (bands at 38 k-points) to 29 s (bands at 254 k-points) on 16 vCPUs (AMD EPYC), summing to 83 s.", "BoltzTraP2, band interpolation and Boltzmann transport (5 atoms, 9 bands, 637 irreducible k-points): 25 s on 4 vCPUs (Intel Xeon).", "BoltzTraP2, band interpolation and search for valleys (5 atoms, 9 bands, 637 irreducible k-points): 22 s on 4 vCPUs (Intel Xeon).", "Together these used 33 vCPU-minutes."]}}